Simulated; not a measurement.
{"formula": "YCuO2", "space_group": "P6_3/mmc", "property": "point defect", "of": {"defect": "Cl on O's site"}, "method": {"name": "HSE06 supercell at one k-point, with the atoms held where r²SCAN left them after a search in PBEsol, and corrected for its size", "program": "VASP 6.6.1, with our DFT code for the band gap and the permittivities, and pydefect 0.10.1 for the correction", "known_error": "Twenty donors' levels were 0.13 eV from measured ones on average, but the eight deeper than 0.1 eV were 0.3 off and the worst 1.2."}, "notes": ["Charges from +1 to −1 were calculated, in a supercell of 72 atoms whose images lie 10.6 Å apart. There, at one mean-value k-point, away from Γ, VASP relaxed nine defect structures with PBEsol, and then, with r²SCAN, the best at each charge that the defect held. A relaxation stops, often at its first step in the second functional, once it is predicted to gain under 4 meV more in the first or 8 meV in the second, and that gain is counted. One that runs out of steps may have up to 50 meV left. The size correction (after Kumagai and Oba) uses a static permittivity of 7.7 to 11.6 by axis.", "Only the nearest neighbours are listed, so longer bonds may be left out.", "The remaining notes are on the crystal's structure and ground state.", "r²SCAN binds monovalent Cu in oxides too weakly against divalent Cu and the metal, by about 0.1 eV for each Cu atom in our test against measurement. So it makes Cu₂O unstable against CuO and Cu, though the real one is stable.", "r²SCAN puts Cu's and Ag's filled d levels too high, so such a compound's gap is typically 0.8 to 1.5 eV too narrow, and can close."], "caution": "Some of these results are doubtful; see the notes after them.", "values": {"host_band_gap_eV": 3.95, "stable_charges": [1, 0, -1], "transition_levels": [{"charges": "+1/0", "above_valence_band_eV": 2.63, "below_conduction_band_eV": 1.31}, {"charges": "0/-1", "above_valence_band_eV": 2.84, "below_conduction_band_eV": 1.1}]}, "structure": {"cell": {"a": 3.533, "c": 11.329}, "sites": [["Y", "2a", 0, 0, 0], ["Cu", "2c", "1/3", "2/3", 0.25], ["O", "4f", "1/3", "2/3", 0.0904]], "relaxed_in": "r²SCAN", "starting_structure": "a calculated one from the Materials Project"}, "ground_state": {"method": "r²SCAN", "program": "our DFT code", "energy_above_hull_meV_per_atom": 20, "magnetic_order": "none"}, "notes_on_the_results": {"notes": ["VASP then ran HSE06 on three of the defect's structures and on the perfect cell, with the atoms held. Those are the states that were stable in r²SCAN or might become so, and the hybrid hasn't tested any other charge. The valence-band top is the perfect cell's highest level, moved by r²SCAN's step from its k-point to the true top, and the gap of 3.9 eV is HSE06's by our DFT code.", "As the Fermi level rises through the gap, the defect's charge goes from +1 to 0, then −1. (+1/0) lies 2.63 eV above the valence-band top and 1.31 eV below the conduction-band bottom. (0/−1) lies 2.84 eV above the valence-band top and 1.10 eV below the conduction-band bottom.", "Counting from the valence-band top, the study from r²SCAN's energies, in the same gap, has (+1/0) at 2.54 eV; (0/−1) at 2.73 eV.", "At a charge of +1, it has 1 Cu at 2.18 Å and 3 Y at 2.74 to 2.83 Å, where O had 1 Cu at 1.81 Å and 3 Y at 2.28 Å, and lies 0.6 Å off the site, and one Cu atom has moved 1.2 Å off its site. At a charge of 0, with one unpaired electron and 59% of the atoms' spin on three Cu, it has 1 Cu at 2.23 Å and 3 Y at 2.70 to 2.90 Å, where O had 1 Cu at 1.81 Å and 3 Y at 2.28 Å, and lies 0.7 Å off the site, and one Cu atom has moved 1.1 Å off its site. At a charge of −1, it has 1 Cu at 2.20 Å and 3 Y at 2.69 to 2.97 Å, where O had 1 Cu at 1.81 Å and 3 Y at 2.28 Å, and lies 0.8 Å off the site, and one Cu atom has moved 1.0 Å off its site.", "The charge 0 is stable by only 0.10 eV, which is within this method's error, so it may not be stable at all. HSE06 often makes so wide a gap too narrow, by a few tenths of an eV or, in the widest, by over 2 eV, so levels may lie further from one edge or both than is given, and one just inside the true gap may be missed."]}, "run_times": {"this_property": ["Our DFT code, r²SCAN single point (8 atoms, 98 k-points): 5 s on 4 vCPUs (Intel Xeon 6975P-C).", "Our DFT code, HSE06 single point with band energies (8 atoms, 98 k-points, bands at 2 k-points): 18 s on 16 vCPUs (AMD EPYC).", "Our DFT code, r²SCAN single point with band energies (8 atoms, 192 k-points, bands at 4 k-points): 6 s on 4 vCPUs (AMD EPYC).", "Our DFT code, r²SCAN DFPT Γ-point phonons, permittivity and Born charges with their ground state (8 atoms, 98 k-points, further k-points of its own for the field's response): 65 s on 4 vCPUs (Intel Xeon Platinum 8259CL).", "pydefect, finite-size charge corrections, 10 runs: 2 to 3 s each on 4 vCPUs (AMD EPYC), summing to 27 s.", "Its runs, timed or not, include those on the perfect crystal, and the semilocal search for the defect's structures."]}}